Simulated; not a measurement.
{"formula": "Ba2HfTiS6", "space_group": "R-3m", "property": "refractive index and optical absorption", "method": {"name": "r²SCAN by independent particles, moved to HSE06's gap, without excitons, local fields, phonons or spin–orbit coupling", "program": "dft", "known_error": "In our tests on 54 crystals with direct gaps over 1.2 eV, it missed the refractive index measured below the gap by 3% on average, while Abbe numbers were about a quarter too high, and absorption near the edge was often only half the measured."}, "caution": "Some of these results are doubtful; see the notes after them.", "structure": {"cell": {"a": 6.917, "c": 34.956}, "sites": [["Ba", "6c", 0, 0, 0.1266], ["Ba", "6c", 0, 0, 0.2915], ["Hf", "6c", 0, 0, 0.4128], ["Ti", "3a", 0, 0, 0], ["Ti", "3b", 0, 0, 0.5], ["S", "18h", 0.1625, 0.8375, 0.0399], ["S", "18h", 0.1643, 0.8357, 0.4585]], "relaxed_in": "r²SCAN", "starting_structure": "a calculated one from the Alexandria database"}, "values": {"refractive_index_at_long_wavelengths": 3.02, "electronic_permittivity": 9.11, "refractive_index_at_589_nm": 3.33, "refractive_index_at_589_nm_by_polarisation": {"across c": 3.29, "along c": 3.44}, "birefringence_at_long_wavelengths": 0.112, "birefringence_at_589_nm": 0.147, "abbe_number": null, "onset_of_direct_absorption_at_1_per_μm_eV": 1.22, "onset_above_band_gap_eV": 0.51, "onset_of_direct_absorption_at_10_per_μm_eV": 1.71, "direct_absorption_at_589_nm_per_μm": 28, "efficiency_of_an_ideal_solar_cell_0.5_μm_thick_by_direct_absorption_percent": 17.1}, "ground_state": {"method": "r²SCAN", "program": "dft", "energy_above_hull_meV_per_atom": 36, "magnetic_order": "none"}, "notes_on_the_results": {"notes": ["Every transition is moved up by 0.50 eV, which makes the least direct gap 0.71 eV, as in HSE06. That is also its band gap.", "The transition across r²SCAN's least direct gap, at Γ, is forbidden or nearly so: its Kane energy 2|p|²/m is under 0.01 eV. The first transition at that point whose mean Kane energy is 1 eV or more lies 1.31 eV higher.", "Direct absorption that is under 1 per μm, but can still matter in a thick piece, begins at the least direct gap of 0.71 eV.", "Some polarisation reaches 1 per μm at 1.01 eV, and at 1.23 eV all of them do, a spread of 0.22 eV. By axis, it is first reached at 1.01 eV across c and 1.23 eV along c. In between, the strongest absorption falls back to 1.1 per μm, at 1.22 eV.", "Up to 8 eV, the mean ε₂, smoothed, has peaks of 8.8 at 2.2 eV, 7.6 at 4.1 eV and 7.3 at 6.7 eV.", "Light of 589 nm lies above the direct gap, so the index there is the real part of a complex one, which we haven't tested and which can change fast with the wavelength. The mean index doesn't rise from 656 nm to 486, where it is 3.74 and 2.67, so it has no Abbe number.", "Sunlight (AM1.5G) offers 60.3 mA/cm² above the band gap of 0.71 eV, of which a film 500 nm thick on a mirror, with no reflection at its front, absorbs 43.9. With only the radiative loss of a perfect absorber with that gap, a film's efficiency would be 17.1%. That is as uncertain as the absorption near the edge.", "The shift exceeds the gap that it corrects, so the strength of the absorption near the edge is uncertain.", "The onsets share the error of HSE06's gap. In our tests on 27 semiconductors to which it gave under 1 eV, HSE06 missed the measured gap by 0.2 eV on average.", "The remaining notes are on the crystal's structure and ground state.", "In r²SCAN, a gap as narrow as this crystal's is often half the real one, or less."]}, "run_times": {"this_property": ["HSE06 single point (20 atoms, 32 k-points): 28 s on 16 vCPUs (AMD EPYC).", "HSE06 single point (20 atoms, 32 k-points): 1.7 min on 16 vCPUs (AMD EPYC).", "HSE06 single point with band energies (20 atoms, 32 k-points, bands at 3 k-points): 54 s on 16 vCPUs (AMD EPYC).", "r²SCAN single point with independent-particle optics, 2 runs (20 atoms, 64 k-points): 36 s (1 k-point for the optics, 65 empty bands) and 16 min (129 empty bands) on 4 vCPUs (AMD EPYC).", "Together these used 1.9 vCPU-hours."]}}